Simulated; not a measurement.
{"formula": "Ag2Cr2VS6", "space_group": "C2/m", "property": "Bader charges", "method": {"name": "r²SCAN, with Bader's analysis of the density", "program": "our DFT code", "known_error": "In our tests on over 100 crystals, our DFT code's and VASP's mean charges of an element differed by 0.01 e in the median, and by about 0.3 e at most, in perchlorates, where our DFT code's match a calculation with all the electrons."}, "notes": ["A Bader charge is not an oxidation state: in a salt it's usually smaller, and in an alloy it also counts how the atoms share the space.", "Our own script averages the atoms' charges, and gives any maximum of the density on a bond between two like atoms of a non-metal or metalloid to those atoms.", "The remaining notes are on the crystal's structure and ground state.", "r²SCAN can choose the wrong magnetic order, or give one to a crystal that really has none."], "caution": "The crystal's structure or ground state is in some doubt; see the notes after the results.", "values": {"mean_charges_e": {"Ag": 0.42, "Cr": 1.4, "V": 1.62, "S": -0.88}, "mean_basin_volumes_Å3": {"Ag": 25.3, "Cr": 9.4, "V": 9.1, "S": 23.7}}, "structure": {"cell": {"a": 14.239, "b": 10.538, "c": 5.892, "beta": 87.05}, "sites": [["Ag", "4g", 0, 0.1762, 0], ["Ag", "4h", 0, 0.3508, 0.5], ["Cr", "8j", 0.2478, 0.1585, 0.7515], ["V", "4i", 0.2445, 0, 0.2914], ["S", "4i", 0.1441, 0, 0.6049], ["S", "4i", 0.3367, 0, 0.9172], ["S", "8j", 0.1594, 0.1702, 0.1047], ["S", "8j", 0.1586, 0.3338, 0.5971]], "relaxed_in": "r²SCAN", "starting_structure": "a calculated one from the Alexandria database"}, "ground_state": {"method": "r²SCAN", "program": "our DFT code", "energy_above_hull_meV_per_atom": 46, "magnetic_order": "ferromagnetic", "kind_of_order_is_decided_in_this_method": false}, "notes_on_the_results": {"notes": ["The remaining notes are on the crystal's structure and ground state.", "The crystal's relaxation began in space group C2/m with 11 atoms in the primitive cell, and didn't keep that symmetry.", "The magnetic order is undecided, since an order that lay near or below parallel spins in rougher runs has no final run on this structure.", "Without a U, the gap in r²SCAN of a compound with moments on an open d shell can be several times too narrow."]}, "run_times": {"this_property": ["Our DFT code, r²SCAN single point with Bader charges (44 atoms, 120 k-points, spin-polarised): 5.5 min on 16 vCPUs (AMD EPYC)."]}}